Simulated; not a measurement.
{"formula": "Ca11Fe2N10", "space_group": "Cm", "property": "relaxed structure and formation energy", "method": {"name": "r²SCAN", "program": "dft", "known_error": "On compounds other than oxides and halides in our tests, it missed measured formation enthalpies by 0.06 eV per atom and volumes by 1.6% on average. Its competing phases and elements may have used one too. Put on one zero, their energies agreed within 0.13 meV per atom in nine of ten, but about one magnetic run in fifty ended in another state."}, "notes": ["A learned potential took the relaxation's first steps, and DFT finished it. No distortion of lower symmetry was looked for, except any that an order of spins or orbitals brings, so the crystal may be unstable against one.", "The hull is built from a list of measured and predicted phases of these elements, in the same method. Most of those were relaxed by a learned potential and then loosely by DFT, which in a few left the potential's cell as it was.", "In our tests the cohesive energies of 22 transition metals missed by 0.4 eV per atom on average, and a compound carries its elements' errors in proportion.", "A label such as Ca1 counts that element's sites, in the structure's order.", "The formation energy is relative to fcc Ca, ferromagnetic bcc Fe and N₂ molecules.", "r²SCAN can choose the wrong magnetic order, or give one to a crystal that really has none."], "caution": "Some of these results are doubtful; see the notes after them.", "structure": {"cell": {"a": 6.299, "b": 10.379, "c": 12.311, "beta": 94.23}, "sites": [["Ca", "2a", 0, 0, 0], ["Ca", "2a", 0.201, 0, 0.3651], ["Ca", "2a", 0.4272, 0, 0.6211], ["Ca", "4b", 0.0271, 0.1933, 0.6135], ["Ca", "4b", 0.1055, 0.3048, 0.3818], ["Ca", "4b", 0.4068, 0.2082, 0.8672], ["Ca", "4b", 0.4541, 0.1994, 0.1214], ["Fe", "2a", 0.7825, 0, 0.2432], ["Fe", "2a", 0.8398, 0, 0.7507], ["N", "2a", 0.1048, 0, 0.7295], ["N", "2a", 0.5129, 0, 0.2537], ["N", "4b", 0.1619, 0.1978, 0.9972], ["N", "4b", 0.2025, 0.3567, 0.7342], ["N", "4b", 0.3157, 0.1661, 0.4969], ["N", "4b", 0.4138, 0.3578, 0.2673]], "relaxed_in": "r²SCAN", "before_relaxation": {"source": "a calculated one from the Alexandria database", "space_group": "Cm", "cell": {"a": 6.34, "b": 10.449, "c": 12.385, "beta": 93.9}, "sites": [["Ca", "2a", 0, 0, 0], ["Ca", "2a", 0.2022, 0, 0.3656], ["Ca", "2a", 0.4278, 0, 0.6207], ["Ca", "4b", 0.0261, 0.1926, 0.6132], ["Ca", "4b", 0.109, 0.3055, 0.382], ["Ca", "4b", 0.4072, 0.2093, 0.8673], ["Ca", "4b", 0.4522, 0.1988, 0.1213], ["Fe", "2a", 0.7861, 0, 0.2433], ["Fe", "2a", 0.8372, 0, 0.7508], ["N", "2a", 0.1027, 0, 0.7281], ["N", "2a", 0.5151, 0, 0.2534], ["N", "4b", 0.1608, 0.198, 0.9973], ["N", "4b", 0.2002, 0.3561, 0.7343], ["N", "4b", 0.3169, 0.1661, 0.4969], ["N", "4b", 0.4186, 0.3575, 0.2679]]}}, "values": {"formation_energy_eV_per_atom": -0.892, "energy_above_hull_meV_per_atom": 38, "cohesive_energy_eV_per_atom": 4.38, "band_gap_eV": 0.81, "gap_is_direct": true, "least_direct_gap_eV": 0.81, "density_g_per_cm3": 2.87, "volume_Å3_per_atom": 17.45, "magnetic_order": "ferrimagnetic", "kind_of_order_is_decided_in_this_method": false, "net_moment_μB_per_formula_unit": 0.0, "dimensions_of_bonding": 3, "is_polar": true, "nearest_neighbours_Å": {"Fe–N": 1.71, "Ca–N": 2.29}, "neighbours": {"Ca1": "2 N at 2.29 Å (127° apart)", "Ca2, Ca3, Ca4 and Ca5": "5 N at 2.36 to 2.67 Å [distorted CaN₅ square pyramid]", "Ca6": "5 N (4 at 2.31 to 2.66 and 1 at 3.27 Å) and 3 Ca (1 at 3.12 and 2 at 3.27 Å) [1 more N at 3.73 Å]", "Ca7": "4 N at 2.30 to 2.64 Å [CaN₄, with angles of 92 to 134°; 1 more N at 3.35 Å]", "Fe1 and Fe2": "3 N at 1.71 to 1.72 Å [FeN₃, with angles of 117, 118, 119 and 120°]", "N1": "1 Fe at 1.71 Å and 5 Ca (2 at 2.49, 1 at 2.51 and 2 at 3.27 Å)", "N2 and N4": "1 Fe at 1.71 to 1.72 Å and 5 Ca at 2.46 to 2.67 Å", "N3": "5 Ca at 2.29 to 2.39 Å", "N5": "6 Ca at 2.36 to 2.44 Å", "N6": "1 Fe at 1.71 Å and 4 Ca (2 at 2.46, 1 at 2.54 and 1 at 2.56 Å)"}, "shortest_distances_of_other_pairs_Å": {"Ca–Fe": 2.92}, "lowest_mixture_of_other_formulas": [{"formula": "Ca6FeN5", "space_group": "P6_3/mcm", "share_of_atoms": 0.783, "formation_energy_eV_per_atom": -0.953, "structure_is_from": "the Materials Project"}, {"formula": "Ca3FeN3", "space_group": "Cmcm", "share_of_atoms": 0.152, "formation_energy_eV_per_atom": -0.931, "structure_is_by_analogy": true}, {"formula": "CaN2", "space_group": "I4/mmm", "share_of_atoms": 0.065, "formation_energy_eV_per_atom": -0.648, "structure_is_from": "the Materials Project"}], "energy_above_that_mixture_meV_per_atom": 38}, "notes_on_the_results": {"notes": ["Learned potentials relaxed some other structures of this formula and put them higher, and DFT didn't calculate them, so one may still be lower.", "The relaxed crystal is itself among the listed phases, one from Alexandria.", "The magnetic order is undecided, since the lowest states are too close to rank with confidence. Its opposed Fe moments are equal, as in an antiferromagnet, and it counts as ferrimagnetic only because no symmetry relates their sites.", "The gap depends on the order: in r²SCAN and on the same k-points, another state, with a net moment of 4.0 μB per formula unit, has a gap that is 0.06 eV narrower.", "The band gap is direct, at the zone-boundary point k = (0, 1, 0). Both edges of the gap belong to the spin of the negative moments. Here k is in the reciprocal axes of the conventional cell.", "Without a U, the gap in r²SCAN of a compound with moments on an open d shell can be several times too narrow."]}, "run_times": {"relaxation_and_ground_state": ["The learned potential PET-OMat, first guess at the structure, which DFT may not use (23 atoms): 14 s on 4 vCPUs (Intel Xeon).", "r²SCAN single point, 22 runs (spin-polarised): from 16 s (23 atoms, 50 k-points, light settings) to 82 s (46 atoms, 48 k-points) on 16 vCPUs (AMD EPYC), summing to 12 min.", "r²SCAN single point (23 atoms, 50 k-points, light settings): 30 s on 4 vCPUs (AMD EPYC).", "r²SCAN relaxation (23 atoms, 50 k-points, spin-polarised, 7 steps): 54 s on 16 vCPUs (AMD EPYC).", "r²SCAN single point with band energies, 2 runs (23 atoms, 96 k-points, spin-polarised): 56 s (bands at 13 k-points) and 90 s (bands at 108 k-points) on 16 vCPUs (AMD EPYC).", "Together these used 4.2 vCPU-hours."]}}